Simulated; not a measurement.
{"formula": "Nb2Rh3In", "space_group": "P4/mmm", "property": "electric field gradients and quadrupole couplings", "method": {"name": "r²SCAN", "program": "dft", "known_error": "In our tests on 74 crystals, 83 quadrupole couplings of various elements lay typically 10% from the measured ones, and within 25% four times in five, though small ones can be far off."}, "notes": ["The gradients are for atoms at rest. Vzz is the tensor's principal value of largest size. A coupling is the size of eQVzz/h, for the isotope's tabulated quadrupole moment Q (Stone, IAEA, INDC(NDS)-0833, 2021). A site's number counts its element's sites in the structure's order.", "Spin–orbit coupling is left out, which can move the gradients at and beside In. In our tests it moved some heavy elements' by next to nothing, and Bi's in Bi₂Se₃ by over half."], "caution": "Some of these results are doubtful; see the notes after them.", "structure": {"cell": {"a": 2.919, "c": 11.223}, "sites": [["Nb", "2g", 0, 0, 0.1677], ["Rh", "1c", 0.5, 0.5, 0], ["Rh", "2h", 0.5, 0.5, 0.3299], ["In", "1b", 0, 0, 0.5]], "relaxed_in": "r²SCAN", "starting_structure": "a calculated one from the Alexandria database"}, "values": {"sites": {"Nb": {"Vzz_1e21_V_per_m2": null}, "Rh1": {"Vzz_1e21_V_per_m2": 2.27, "asymmetry": 0.0}, "Rh2": {"Vzz_1e21_V_per_m2": 3.33, "asymmetry": 0.0}, "In": {"Vzz_1e21_V_per_m2": -3.48, "asymmetry": 0.0, "Vzz_axis": "along c", "isotope": "115In", "quadrupole_coupling_size_MHz": 65.0, "highest_NQR_line_MHz": 10.8}}}, "ground_state": {"method": "r²SCAN", "program": "dft", "energy_above_hull_meV_per_atom": 31, "magnetic_order": "none"}, "notes_on_the_results": {"notes": ["In 10²¹ V/m², Vzz comes out as −0.16 (asymmetry 0.00) at Nb. That isn't given as a value, since it changes much with the k-points.", "By Löwdin's projections, In's p orbital along the axis of Vzz holds 0.83 electrons, and the two across it 0.71 each on average. These counts move charge from anions to cations, so they compare only between sites with like neighbours, and to about 0.03 electron. In our tests an imbalance of under 0.2 electron followed the gradient poorly.", "At Rh1 and Rh2, a coarser mesh of k-points may change the gradient by up to a quarter, or by 0.04 × 10²¹ V/m² where it is small."]}, "run_times": {"this_property": ["r²SCAN single point with electric field gradients (6 atoms, 3,920 k-points): 12 s on 16 vCPUs (AMD EPYC).", "r²SCAN single point with electric field gradients (6 atoms, 1,936 k-points): 21 s on 4 vCPUs (AMD EPYC).", "r²SCAN single point (6 atoms, 864 k-points): 15 s on 4 vCPUs (AMD EPYC).", "Together these used 5.6 vCPU-minutes."]}}